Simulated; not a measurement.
{"formula": "LaNi2GeP", "space_group": "I4mm", "property": "band gap", "method": {"name": "HSE06, without phonons or spin–orbit coupling", "program": "dft", "known_error": "In our tests HSE06 closed several narrow gaps, of up to 0.3 eV, and an optical one of 0.75 eV. A zero can also be false where the real crystal has a lower symmetry."}, "values": {"band_gap_eV": 0.0}, "structure": {"cell": {"a": 4.075, "c": 9.839}, "sites": [["La", "2a", 0, 0, 0], ["Ni", "4b", 0, 0.5, 0.2416], ["Ge", "2a", 0, 0, 0.3652], ["P", "2a", 0, 0, 0.636]], "relaxed_in": "r²SCAN", "starting_structure": "a calculated one from the Materials Project"}, "ground_state": {"method": "r²SCAN", "program": "dft", "energy_above_hull_meV_per_atom": 30, "band_gap_eV": 0.0, "magnetic_order": "none"}, "notes_on_the_results": {"notes": ["The remaining notes are on the crystal's structure and ground state.", "The crystal lies 30 meV per atom above another structure of this formula, one from OQMD in space group P4/nmm."]}, "run_times": {"this_property": ["HSE06 single point with band energies (5 atoms, 243 k-points, bands at 8 k-points): 18 s on 16 vCPUs (AMD EPYC)."]}}